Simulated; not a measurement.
{"formula": "ZrTa2N", "space_group": "P4/nmm", "property": "electron–phonon coupling and superconductivity", "method": {"name": "Harmonic phonons and their coupling to the electrons by linear response in r²SCAN, without spin–orbit coupling, and then the isotropic Eliashberg equations, with an assumed μ* of 0.13, the conventional value (arXiv:cond-mat/9604124), which we take at the phonons' root mean square energy", "program": "dft", "known_error": "In our tests on 39 superconductors it gave 0.3 to 5.5 times the measured transition temperature, and typically 1.3 times, on 20 its λ was typically 1.5 times the value inferred from experiment, and a few metals that hardly superconduct, or don't, got transitions of up to 12 K."}, "notes": ["The mesh of phonons stands for a supercell 11 Å wide. The electrons' smearing of 0.4 eV, with which the phonons were calculated, can hide a weak charge-density wave. For the sums over the Fermi surface, the phonons and their coupling were interpolated onto a much denser mesh.", "Spin–orbit coupling is left out, which may matter with Ta.", "Our own script gets the gap at 0 K, which is Δ and not 2Δ, from the isotropic transition by Mitrović's fit, the coherence length from that gap, and the penetration depth from λ and the plasma energy, as means over directions for a crystal without defects."], "structure": {"origin_choice": 2, "cell": {"a": 3.323, "c": 11.156}, "sites": [["Zr", "2c", 0.25, 0.25, 0.0991], ["Ta", "2c", 0.25, 0.25, 0.4263], ["Ta", "2c", 0.25, 0.25, 0.7122], ["N", "2c", 0.25, 0.25, 0.8998]], "relaxed_in": "r²SCAN", "starting_structure": "a calculated one from the Alexandria database"}, "values": {"electron_phonon_coupling_lambda": 0.56, "lambda_by_the_element_that_moves": {"Zr": 0.1, "Ta": 0.4, "N": 0.05}, "three_lowest_branches_share_of_lambda_percent": 31, "most_strongly_coupled_share_of_the_zone_that_gives_half_of_lambda_percent": 46, "superconducting_temperature_K": 2.0, "superconducting_temperature_at_other_mu_star_K": {"0.10": 3.0, "0.16": 1.2}, "superconducting_temperature_anisotropic_K": 2.4, "superconducting_temperature_by_mcmillans_formula_K": 2.3, "superconducting_temperature_by_allen_and_dynes_formula_K": 2.3, "superconducting_gap_meV": 0.3, "gap_spread_percent": 63, "london_penetration_depth_nm": 53, "coherence_length_nm": 200, "sommerfeld_coefficient_with_phonon_enhancement_mJ_per_K2_per_mol_of_formula_units": 9.2, "states_of_both_spins_at_fermi_level_per_eV_per_atom": 0.62, "plasma_energy_eV": 4.6, "root_mean_square_fermi_speed_1e6_m_per_s": 0.45, "coupling_weighted_logarithmic_mean_phonon_energy_meV": 16, "coupling_weighted_root_mean_square_phonon_energy_meV": 24, "lambda_times_mean_square_phonon_energy_meV2": 320, "phonon_energy_below_which_half_of_lambda_lies_meV": 15, "highest_phonon_energy_meV": 69}, "ground_state": {"method": "r²SCAN", "program": "dft", "energy_above_hull_meV_per_atom": 36, "magnetic_order": "none"}, "notes_on_the_results": {"notes": ["The anisotropic transition temperature is from equations that let the gap vary over the Fermi surface, and follow the density of states away from the Fermi level. At a quarter of that temperature, the middle 90% of the states at the Fermi level have gaps of 0.25 to 0.47 meV, a spread of 63% of their mean.", "With an eighth of the points on the mesh for the Fermi surface, λ comes out 2% lower, and the transition 0.1 K lower. The full mesh's density of states is within 3% of the converged one. The phonons' own mesh wasn't refined. At q = (0, 0, 0.5), q = (0.5, 0, 0.5) and q = (0.5, 0.5, 0.5) in the reciprocal axes of the cell that is given, where a distortion would double the primitive cell, the phonons are merely interpolated, so an instability there could be missed."]}, "run_times": {"this_property": ["r²SCAN single point, 2 runs (8 atoms): 5 s (72 k-points) and 15 s (726 k-points) on 4 vCPUs (Intel Xeon).", "r²SCAN relaxation (8 atoms, 324 k-points, 4 steps): 15 s on 4 vCPUs (Intel Xeon Platinum 8259CL).", "r²SCAN DFPT electron–phonon coupling with its ground state, Boltzmann resistivity and Eliashberg equations (8 atoms, 432 k-points, 16-point q-mesh, 8,192-point fine k- and q-mesh): 35 min on 60 vCPUs (Intel Xeon).", "Together these used 35 vCPU-hours."]}}